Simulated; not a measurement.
{"formula": "C10H8AgClN2", "space_group": "C2/c", "property": "Seebeck coefficient against doping and temperature", "of": {"carriers": "holes"}, "method": {"name": "Boltzmann equation at a constant relaxation time, on r²SCAN's bands with spin–orbit coupling and without rVV10", "program": "The DFT code and BoltzTraP2 26.3.1", "known_error": "In our only tests with gaps over 1 eV in r²SCAN, on three oxides and TiCoSb, whose gaps reach 2.2 eV, it fell short of all 14 measured coefficients, typically by a third. Our checks add no k-points between the lines that a note describes, so a value can occasionally be off by several times what they show, above all where many bands cross near an edge, as in a supercell."}, "notes": ["Each mass is that of one parabolic band with as many holes and the same conductivity or Seebeck coefficient.", "While one sign of carrier conducts, the coefficient depends on how the relaxation time changes with energy, and not on its length. The second set of values has scattering in proportion to the density of states, which in doped crystals missed measurements by more, nearly always falling short, and sometimes had the wrong sign.", "The highest power factor is sought among the dopings of 10¹⁷ to 10²¹ per cm³ that give the coefficient the carriers' own sign, and leave the Fermi level within 0.5 eV of the gap.", "Doping only moves the Fermi level in the static crystal's bands, which is crude at 10²¹ per cm³. Phonon drag and polarons are left out, and whether the crystal can be so doped or so heated isn't calculated.", "The remaining notes are on the crystal's structure and ground state.", "r²SCAN+rVV10 puts Cu's and Ag's filled d levels too high, so such a compound's gap is typically 0.6 to 1.1 eV too narrow, and can close."], "caution": "Some of these results are doubtful; see the notes after them.", "structure": {"cell": {"a": 12.827, "b": 13.328, "c": 5.833, "beta": 116.54}, "sites": [["Ag", "4e", 0, 0.0822, 0.25], ["C", "8f", 0.064, 0.3648, 0.3128], ["C", "8f", 0.1256, 0.3988, 0.1821], ["C", "8f", 0.1285, 0.3368, 0.5687], ["C", "8f", 0.2458, 0.4059, 0.3103], ["C", "8f", 0.2487, 0.3467, 0.6828], ["N", "8f", 0.1929, 0.1186, 0.4422], ["H", "8f", 0.0803, 0.4229, -0.0158], ["H", "8f", 0.086, 0.3039, 0.6749], ["H", "8f", 0.198, 0.1729, 0.1178], ["H", "8f", 0.2034, 0.068, 0.7849], ["Cl", "4e", 0, 0.8798, 0.25]], "relaxed_in": "r²SCAN+rVV10", "starting_structure": "a measured one from the Crystallography Open Database"}, "values": {"net_doping_per_cm3": [1e+18, 1e+19, 1e+20, 1e+21], "seebeck_coefficient_microvolt_per_K": {"300 K": [708, 510, 311, 109], "600 K": [748, 549, 350, 145], "900 K": [763, 566, 367, 160]}, "seebeck_coefficient_with_scattering_by_density_of_states_microvolt_per_K": {"300 K": [723, 524, 327, 137], "600 K": [776, 578, 379, 174], "900 K": [789, 591, 392, 184]}, "seebeck_coefficient_by_axis_microvolt_per_K": {"best conducting": {"300 K": [711, 512, 314, 112], "600 K": [750, 551, 352, 146], "900 K": [764, 567, 368, 161]}, "second": {"300 K": [660, 462, 261, 39], "600 K": [686, 488, 288, 73], "900 K": [701, 509, 309, 103]}, "third": {"300 K": [651, 452, 254, 56], "600 K": [696, 498, 299, 96], "900 K": [719, 527, 328, 129]}}, "conductivity_over_relaxation_time_1e18_per_ohm_m_s": {"300 K": [0.012, 0.12, 1.2, 12], "600 K": [0.012, 0.12, 1.2, 11], "900 K": [0.011, 0.11, 1.1, 11]}, "conductivity_over_relaxation_time_by_axis_1e18_per_ohm_m_s": {"best conducting": {"300 K": [0.035, 0.35, 3.5, 35], "600 K": [0.034, 0.34, 3.4, 34], "900 K": [0.033, 0.33, 3.3, 32]}, "second": {"300 K": [0.0014, 0.014, 0.14, 0.88], "600 K": [0.00086, 0.0085, 0.083, 0.58], "900 K": [0.00061, 0.0061, 0.059, 0.44]}, "third": {"300 K": [0.00051, 0.0051, 0.048, 0.3], "600 K": [0.00031, 0.0031, 0.03, 0.23], "900 K": [0.00024, 0.0024, 0.023, 0.19]}}, "undoped_seebeck_coefficient_microvolt_per_K": {"900 K": 787}, "undoped_seebeck_coefficient_with_scattering_by_density_of_states_microvolt_per_K": {"900 K": 913}, "undoped_seebeck_coefficient_by_axis_microvolt_per_K": {"best conducting": {"900 K": 814}, "second": {"900 K": 132}, "third": {"900 K": 156}}, "undoped_conductivity_over_relaxation_time_1e18_per_ohm_m_s": {"900 K": 0.0008}, "undoped_conductivity_over_relaxation_time_by_axis_1e18_per_ohm_m_s": {"best conducting": {"900 K": 0.0023}, "second": {"900 K": 6.7e-05}, "third": {"900 K": 2.6e-05}}, "undoped_carriers_of_each_sign_per_cm3": {"900 K": 6.4e+16}, "fermi_level_below_the_valence_band_top_eV": {"300 K": [-0.16, -0.1, -0.04, 0.05], "600 K": [-0.35, -0.23, -0.11, 0.04], "900 K": [-0.56, -0.38, -0.2, 0.01]}, "conductivity_mass_in_electron_masses": {"300 K": [2.3, 2.3, 2.3, 2.3], "600 K": [2.4, 2.4, 2.4, 2.5], "900 K": [2.5, 2.5, 2.5, 2.6]}, "seebeck_mass_in_electron_masses": {"300 K": [5.3, 5.3, 5.2, 4.0], "600 K": [3.6, 3.6, 3.5, 2.9], "900 K": [2.7, 2.7, 2.7, 2.2]}, "highest_power_factor_over_relaxation_time_1e10_W_per_m_K2_s": {"300 K": 18, "600 K": 26, "900 K": 29}, "doping_at_that_power_factor_per_cm3": {"300 K": 5e+20, "600 K": 6e+20, "900 K": 7e+20}, "seebeck_coefficient_at_that_power_factor_microvolt_per_K": {"300 K": 177, "600 K": 187, "900 K": 189}, "gap_of_these_bands_eV": 1.6}, "ground_state": {"method": "r²SCAN+rVV10", "program": "dft", "energy_above_hull_meV_per_atom": 236, "magnetic_order": "none"}, "notes_on_the_results": {"notes": ["The bands have a gap of 1.60 eV, against a gap of 1.62 eV without spin–orbit coupling.", "Within 0.3 eV of their top, the valence bands have maxima at the zone-boundary point k = (0, 0, 0.5) (one valley, shared by 2 bands). Here k is in the reciprocal axes of the conventional cell. Valleys with a barrier of under 15 meV between them count as one. Where two bands cross, the interpolation can make the crossing look like a valley.", "The sums count the calculated bands' states within 1.2 eV of the band edges, with BoltzTraP2's limit on the Fermi function's argument (fd._FD_XMAX) set to 60. For the second set, our script finds the mean squared velocity at each energy in bins of 0.005 meV, on up to eight randomly shifted k-meshes.", "BoltzTraP2 interpolated the bands from 1,968 k-points that symmetry leaves distinct, and misses further points near the edges by about 1 meV. The crystal's lattice planes lie up to 8.7 Å apart, so each k-point near a band edge was put on a line of 16 across the zone, at right angles to those planes. As a check, the sums were repeated with lines of half as many, with other random shifts. That changes the given tables of Seebeck coefficients and conductivities by 1% or less, with a coefficient's size taken as at least 86 μV/K and at most 500.", "The undoped values hang on the gap, and the coefficient above all on the assumption that electrons and holes have the same relaxation time. At 900 K they hold only for a perfect crystal, since a real one's defects can outnumber so few carriers. At 300 and 600 K so few carriers cross the gap that they aren't given.", "The values without an axis are for grains of all orientations side by side. In so low a symmetry the axes are the conductivity's principal ones, which are found anew at each doping and temperature. It can conduct under 5% as well along the second and along the third as it does at best, so the coefficient there is of little use."]}, "run_times": {"this_property": ["r²SCAN single point (44 atoms, 24 k-points): 13 s on 4 vCPUs (AMD EPYC).", "r²SCAN single point (44 atoms, 90 k-points): 16 s on 16 vCPUs (AMD EPYC).", "r²SCAN single point with band energies, 3 runs (44 atoms, 24 k-points): from 12 s (bands at 44 k-points) to 38 s (bands at 66 k-points) on 16 vCPUs, summing to 66 s.", "r²SCAN+SOC single point with band energies, 3 runs (44 atoms, 24 k-points): from 34 s (bands at 56 k-points) to 3.2 min (bands at 118 k-points) on 16 vCPUs (Intel Xeon), summing to 4.4 min.", "r²SCAN+SOC single point with band energies, 8 runs (44 atoms, 24 k-points): from 1.9 min to 23 min (both of those: bands at 225 k-points) on 16 vCPUs (Intel Xeon), summing to 79 min.", "BoltzTraP2, band interpolation and Boltzmann transport, 2 runs (44 atoms, 8 bands): 27 s (940 irreducible k-points) and 65 s (1,968 irreducible k-points) on 4 vCPUs (AMD EPYC).", "BoltzTraP2, band interpolation and search for valleys (44 atoms, 8 bands, 170 irreducible k-points): 3 s on 4 vCPUs (AMD EPYC).", "Together these used 23 vCPU-hours."]}}